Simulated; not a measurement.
{"formula": "Cs2Sr3I8", "space_group": "C2/m", "property": "refractive index and optical absorption", "method": {"name": "r²SCAN with spin–orbit coupling, by independent particles, with the shift that would give HSE06's gap without the coupling, and without excitons, local fields or phonons", "program": "dft", "known_error": "In our tests it missed 15 measured gaps of compounds of Tl, Pb or Bi by 0.4 eV on average, mostly too low, and eight refractive indices were 4% too high."}, "notes": ["Each transition is smeared by 0.1 eV, which limits how well an onset is placed.", "The onsets rest on HSE06's gap, which is too narrow in such halides, and leave out excitons, which lower a real edge and so take back part of that error. In our tests on five, that gap lay from 1.5 eV under the measured edge of absorption to 0.3 above it.", "The remaining notes are on the crystal's structure and ground state.", "The gap of a halide in r²SCAN+rVV10 is typically 25 to 35% too narrow, by our tests.", "With spin–orbit coupling a gap in r²SCAN+rVV10 is usually too narrow, so it needn't be nearer the real one than the gap without."], "values": {"refractive_index_at_long_wavelengths": 1.75, "electronic_permittivity": 3.06, "refractive_index_at_589_nm": 1.79, "birefringence_at_long_wavelengths": 0.004, "birefringence_at_589_nm": 0.004, "abbe_number": 25, "onset_of_direct_absorption_at_1_per_μm_eV": 4.89, "onset_above_band_gap_eV": 0.09, "onset_of_direct_absorption_at_10_per_μm_eV": 5.29, "direct_absorption_at_589_nm_per_μm": 0, "efficiency_of_an_ideal_solar_cell_0.5_μm_thick_by_direct_absorption_percent": 0.0}, "structure": {"cell": {"a": 18.334, "b": 9.583, "c": 8.33, "beta": 107.9}, "sites": [["Cs", "4i", 0.2623, 0, 0.8312], ["Sr", "2a", 0, 0, 0], ["Sr", "4h", 0, 0.2588, 0.5], ["I", "4i", 0.1029, 0, 0.403], ["I", "4i", 0.3827, 0, 0.5383], ["I", "8j", 0.1038, 0.2364, 0.8959]], "relaxed_in": "r²SCAN+rVV10", "starting_structure": "a calculated one from the Alexandria database"}, "ground_state": {"method": "r²SCAN+rVV10", "program": "dft", "energy_above_hull_meV_per_atom": 54, "magnetic_order": "none"}, "notes_on_the_results": {"notes": ["Every transition is moved up by 0.38 eV, which without the coupling would make the least direct gap 5.08 eV, as in HSE06. The coupling narrows r²SCAN's least direct gap by 0.28 eV, to 4.42 eV, which the shift makes 4.80 eV. It narrows r²SCAN's band gap by 0.22 eV, and the same change turns the 5.02 eV in HSE06 into 4.80 eV.", "Some polarisation reaches 1 per μm at 4.87 eV, and at 4.97 eV all of them do, a spread of 0.10 eV. The first polarisation lies along b and the last perpendicular to the bc plane, 90° apart.", "Up to 12 eV, the mean ε₂, smoothed by 0.1 eV, has a peak of 4.9 at 7.5 eV.", "Without the coupling, by the same functional and shift, absorption would reach 1 per μm at 5.16 eV, which is 0.14 eV above its band gap of 5.02 eV; the spread between polarisations would be 0.14 eV; the index at 589 nm would be 1.79; the Abbe number would be 25.4; a film's efficiency would be 0.0%."]}, "run_times": {"this_property": ["r²SCAN single point (13 atoms, 16 k-points): 21 s on 4 vCPUs (Intel Xeon).", "r²SCAN single point (13 atoms, 60 k-points): 7 s on 16 vCPUs (AMD EPYC).", "r²SCAN single point with band energies, 2 runs (13 atoms, 16 k-points): 13 s (bands at 55 k-points) and 19 s (bands at 30 k-points) on 16 vCPUs.", "HSE06 single point with band energies (13 atoms, 8 k-points, bands at 3 k-points): 26 s on 16 vCPUs (Intel Xeon).", "r²SCAN+SOC single point with band energies (13 atoms, 16 k-points, with a search for the band edges over many further k-points): 48 s on 16 vCPUs (Intel Xeon).", "r²SCAN+SOC single point with independent-particle optics (13 atoms, 30 k-points, 240-point k-mesh for the optics, 438 bands): 8.9 min on 16 vCPUs (Intel Xeon).", "r²SCAN single point with independent-particle optics (13 atoms, 30 k-points, 240-point k-mesh for the optics, 219 bands): 1.8 min on 16 vCPUs (Intel Xeon).", "r²SCAN single point with independent-particle optics (13 atoms, 30 k-points, 219 bands, k·p interpolation between the k-points): 3.4 min on 4 vCPUs (Intel Xeon).", "Together these used 3.6 vCPU-hours."]}}